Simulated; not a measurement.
{"formula": "C6H3Br3O2", "space_group": "P2_12_12_1", "property": "electric field gradients and quadrupole couplings", "method": {"name": "r²SCAN+rVV10", "program": "dft", "known_error": "In our tests on 74 crystals, 83 quadrupole couplings of various elements lay typically 10% from the measured ones, and within 25% four times in five, though small ones can be far off."}, "notes": ["The gradients are for atoms at rest. Vzz is the tensor's principal value of largest size. A coupling is the size of eQVzz/h, for the isotope's tabulated quadrupole moment Q (Stone, IAEA, INDC(NDS)-0833, 2021). A site's number counts its element's sites in the structure's order.", "Our tests had no ²H. Where water or a CH₃, NH₃ or NH₄ group turns, a measured coupling is an average, and can be far smaller.", "The remaining notes are on the crystal's structure and ground state.", "In a crystal of molecules, the gap in r²SCAN+rVV10 was typically 35 to 45% narrower than by G₀W₀ in our tests."], "caution": "Some of these results are doubtful; see the notes after them.", "values": {"sites": {"C1": {"Vzz_1e21_V_per_m2": 3.07, "asymmetry": 0.47}, "C2": {"Vzz_1e21_V_per_m2": 3.41, "asymmetry": 0.34}, "C3": {"Vzz_1e21_V_per_m2": -2.44, "asymmetry": 0.22}, "C4": {"Vzz_1e21_V_per_m2": 2.24, "asymmetry": 0.29}, "C5": {"Vzz_1e21_V_per_m2": -2.58, "asymmetry": 0.33}, "C6": {"Vzz_1e21_V_per_m2": 3.4, "asymmetry": 0.13}, "H1": {"Vzz_1e21_V_per_m2": 3.85, "asymmetry": 0.14, "isotope": "2H", "quadrupole_coupling_size_MHz": 0.266, "highest_NQR_line_MHz": 0.209}, "H2": {"Vzz_1e21_V_per_m2": 3.86, "asymmetry": 0.14, "isotope": "2H", "quadrupole_coupling_size_MHz": 0.267, "highest_NQR_line_MHz": 0.21}, "H3": {"Vzz_1e21_V_per_m2": 2.85, "asymmetry": 0.08, "isotope": "2H", "quadrupole_coupling_size_MHz": 0.197, "highest_NQR_line_MHz": 0.152}, "O1": {"Vzz_1e21_V_per_m2": 15.7, "asymmetry": 0.73, "isotope": "17O", "quadrupole_coupling_size_MHz": 9.72, "highest_NQR_line_MHz": 2.69}, "O2": {"Vzz_1e21_V_per_m2": 15.3, "asymmetry": 0.8, "isotope": "17O", "quadrupole_coupling_size_MHz": 9.49, "highest_NQR_line_MHz": 2.59}, "Br1": {"Vzz_1e21_V_per_m2": 76.6, "asymmetry": 0.03, "Vzz_axis": "towards a neighbouring C", "isotope": "79Br", "quadrupole_coupling_size_MHz": 572, "highest_NQR_line_MHz": 286}, "Br2": {"Vzz_1e21_V_per_m2": 78.0, "asymmetry": 0.1, "Vzz_axis": "towards a neighbouring C", "isotope": "79Br", "quadrupole_coupling_size_MHz": 582, "highest_NQR_line_MHz": 292}, "Br3": {"Vzz_1e21_V_per_m2": 75.9, "asymmetry": 0.04, "Vzz_axis": "towards a neighbouring C", "isotope": "79Br", "quadrupole_coupling_size_MHz": 567, "highest_NQR_line_MHz": 283}}}, "structure": {"cell": {"a": 4.037, "b": 12.765, "c": 15.294}, "sites": [["C", "4a", 0.0254, 0.0974, 0.1464], ["C", "4a", 0.0686, 0.077, 0.9912], ["C", "4a", 0.1132, 0.4837, 0.5064], ["C", "4a", 0.1378, 0.1335, 0.0664], ["C", "4a", 0.1561, 0.5046, 0.3477], ["C", "4a", 0.2233, 0.4496, 0.4246], ["H", "4a", 0.1192, 0.4608, 0.6302], ["H", "4a", 0.1255, 0.595, 0.7757], ["H", "4a", 0.2162, 0.7955, 0.5629], ["O", "4a", 0.1842, 0.4251, 0.5767], ["O", "4a", 0.2424, 0.5289, 0.7687], ["Br", "4a", 0.0431, 0.6781, 0.9164], ["Br", "4a", 0.1241, 0.1728, 0.2496], ["Br", "4a", 0.2404, 0.125, 0.8831]], "relaxed_in": "r²SCAN+rVV10", "starting_structure": "a measured one from the Crystallography Open Database"}, "ground_state": {"method": "r²SCAN+rVV10", "program": "dft", "energy_above_hull_meV_per_atom": 230, "magnetic_order": "none"}, "notes_on_the_results": {"notes": ["By Löwdin's projections, Br1's p orbital along the axis of Vzz holds 1.18 electrons, and the two across it 1.92 each on average; Br2's p orbital along the axis of Vzz holds 1.18 electrons, and the two across it 1.94 each on average; Br3's p orbital along the axis of Vzz holds 1.19 electrons, and the two across it 1.93 each on average. These counts move charge from anions to cations, so they compare only between sites with like neighbours, and to about 0.03 electron. In our tests such counts followed large changes of a gradient, but not always those of about 10%.", "Where the asymmetry is near 1, Vzz's sign and axis say little."]}, "run_times": {"this_property": ["r²SCAN+rVV10 single point with electric field gradients (56 atoms, 60 k-points): 54 s on 16 vCPUs (Intel Xeon).", "r²SCAN+rVV10 single point (56 atoms, 60 k-points): 1.9 min on 16 vCPUs (Intel Xeon).", "Together these used 44 vCPU-minutes."]}}